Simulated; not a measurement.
{"material": "amorphous SiO₂/largely crystalline HfO₂ with an oxide layer of 50% Hg and 50% La", "family": "dipole layers between amorphous silica and largely crystalline hafnia", "design": {"dopant": "La", "codopant": "Hg", "share": 50}, "added_cations_1e14_per_cm2": {"Hg": 3.63, "La": 3.63}, "method": "Learned potentials made this structure. NEP89 quenched the two films, and PET-MAD relaxed them, and then, with every mass set to 25 u, melted the middle of the stack at 5000 K, held it at 3200 K for 4.5 ps, cooled it to 1400 K in 9 ps and then to 100 K, and relaxed it. r²SCAN at 500 eV (PAW, Γ point, dipole correction) then relaxed it for up to 12 steps, towards 0.12 eV/Å. Atoms tagged 0 stayed where the potentials put them, and those tagged 2 moved as one body. The undoped stacks' and crystalline oxides' values were calculated beforehand in the DFT code, with the same PAW files. A threshold shift is the vacuum step of a blank, which is the same stack with a layer of HfO₂, less this stack's.", "check_against_measurements": "This method missed its check: for six elements, differences between mean shifts were 0.32 V off, where 0.25 was allowed and predicting no change gives 0.44. That supports a large change's direction, and not its size. The other quantities are unchecked. No measured shift was compared for Hg.", "limits": "There is no silicon channel, gate metal or fixed charge, and the layer was put at the interface by hand. The potentials have no explicit long-range electrostatics. PET-MAD's energies favour large dipoles more than r²SCAN's do, so it probably exaggerates differences between layers. The slab's free faces can set its gap. The melt's height is fixed by an assumed volume for each oxide, which the added thickness mostly repeats.", "note": "This is one small glass. Its step scatters from glass to glass by 0.6 to 1.2 V, depending on the layer, so only the mean of many is a prediction. A state's shares are as the DFT code divides it among the atoms, and another division would give other shares.", "zero_of_the_shifts": "The blank only adds HfO₂ to HfO₂, which should shift nothing, yet its vacuum step lies 0.26 ± 0.05 V from that of the stack with no layer, for an unknown cause. So the zero of these shifts is unsure by about that much, and those from the blank were mostly more negative than the measured ones.", "r2SCAN": {"vacuum_step_hafnia_less_silica_eV": -1.371, "slab_gap_eV": 2.183, "highest_filled_state_shares": {"O": 0.95, "Si": 0.0, "Hf": 0.04, "Hg": 0.0, "La": 0.0}, "lowest_empty_state_shares": {"O": 0.48, "Si": 0.01, "Hf": 0.04, "Hg": 0.44, "La": 0.02}, "threshold_shift_V": 0.141, "largest_force_left_eV_per_angstrom": 1.431, "dopants": {"Hg": {"effective_coordination_number": 2.35, "oxygen_bond_angstrom": 2.085, "share_of_its_oxygens_on_Si": 0.6, "share_of_its_oxygens_on_Hf": 0.5}, "La": {"effective_coordination_number": 6.02, "oxygen_bond_angstrom": 2.447, "share_of_its_oxygens_on_Si": 0.32, "share_of_its_oxygens_on_Hf": 0.68}}, "Si_O_Si_bridges": 43, "oxygens_on_one_Si": 10, "O_O_bonds": 0}, "structure_from_the_learned_potentials": {"cell_angstrom": [10.5, 10.5, 29.0], "elements": "O Si O O Si Si O O O O O Si O Si O Si O O Si O O O O Si Si O Si O Si O Si O O O Si Si O O Si O O O Si O Si O Si Si Si O O O Si Si O O O Si O O O O O O O Si O O O O O O O O O Hf Hf O O O O O O O O Hf O O O O O O O Hf O O O O O O Hf Hf O O O O Hf O Hf Hf O O O Hf Hf O O O O Hf O O O Hf O Hf O O O Hf Hf Hf O Hf O Hf O Hf Hf Hf Hf O O Hf O O Hg Hg O Hg O La O O La O La Hg O O O La", "tags": "100000110010011000101101101111001010101110010001001100001110001000001010212211122222122112221212211112211111122111121221112122222222221111221111111111111111111111", "positions_angstrom": [[8.56, 9.4, 9.544], [5.124, 1.172, 6.094], [5.323, 3.706, 8.432], [8.865, 1.651, 5.797], [7.66, 2.62, 6.316], [10.136, 1.412, 6.767], [9.646, 4.259, 9.86], [1.606, 0.549, 12.197], [8.237, 4.099, 6.064], [4.528, 6.225, 8.438], [10.101, 9.51, 11.761], [8.641, 9.618, 7.924], [7.549, 8.554, 5.073], [2.255, 5.266, 15.656], [1.199, 4.834, 11.368], [0.167, 6.698, 8.458], [8.772, 8.165, 7.222], [3.753, 8.69, 8.899], [2.885, 10.007, 9.313], [9.89, 0.076, 7.646], [1.169, 2.62, 9.938], [1.658, 6.554, 14.821], [0.75, 8.021, 7.662], [8.565, 9.421, 11.202], [1.191, 9.478, 11.594], [2.434, 0.303, 7.958], [7.765, 1.757, 10.959], [7.727, 3.081, 11.857], [2.138, 3.674, 10.72], [3.239, 4.346, 9.766], [5.025, 7.752, 8.483], [9.002, 6.321, 5.254], [2.952, 2.77, 11.778], [10.246, 2.674, 7.796], [8.426, 4.122, 12.915], [6.013, 2.256, 8.629], [9.544, 3.282, 13.718], [3.163, 4.462, 7.035], [10.15, 2.805, 9.404], [2.095, 8.444, 12.362], [6.355, 1.791, 10.116], [3.552, 1.296, 5.714], [1.809, 5.321, 6.733], [3.582, 0.442, 10.51], [9.44, 5.14, 6.282], [1.423, 5.681, 8.286], [2.34, 0.419, 6.348], [10.225, 5.363, 10.904], [8.935, 7.883, 5.614], [7.305, 10.165, 7.2], [1.505, 9.526, 10.006], [9.168, 5.408, 12.117], [4.047, 4.688, 8.427], [1.264, 8.144, 6.113], [5.156, 1.198, 7.732], [0.493, 4.634, 6.012], [6.111, 7.933, 9.639], [3.198, 1.168, 11.965], [9.121, 1.746, 10.043], [9.471, 5.82, 7.76], [0.996, 1.225, 5.942], [10.416, 8.448, 5.209], [7.82, 0.318, 11.685], [2.024, 6.709, 5.866], [6.22, 2.295, 5.604], [6.49, 9.203, 6.151], [7.465, 2.416, 7.92], [5.609, 8.139, 7.007], [10.343, 6.772, 10.052], [2.268, 9.375, 5.826], [2.418, 3.255, 17.993], [5.518, 10.246, 5.417], [4.443, 5.059, 23.877], [5.566, 5.132, 20.234], [6.928, 10.308, 22.11], [8.403, 3.308, 23.497], [9.579, 6.932, 19.77], [5.56, 8.53, 20.304], [0.327, 5.031, 20.186], [1.678, 3.305, 22.111], [4.445, 8.557, 23.874], [6.925, 3.309, 22.114], [9.65, 3.317, 21.909], [4.446, 1.558, 23.874], [7.924, 8.236, 12.06], [5.813, 5.059, 22.404], [4.403, 10.31, 21.917], [2.835, 5.877, 17.061], [10.237, 1.354, 15.718], [1.678, 6.805, 22.113], [2.003, 1.553, 23.924], [9.698, 1.56, 23.863], [8.14, 6.755, 18.197], [0.564, 5.055, 22.396], [10.422, 3.197, 18.157], [7.257, 8.559, 23.925], [2.002, 5.053, 23.926], [5.549, 1.417, 20.205], [2.917, 5.407, 19.664], [8.238, 1.598, 19.876], [9.025, 10.294, 16.485], [0.567, 8.554, 22.394], [4.399, 6.81, 21.919], [8.332, 5.151, 20.182], [8.274, 8.522, 19.908], [0.277, 6.764, 18.073], [9.325, 3.28, 19.822], [5.245, 7.657, 13.539], [6.926, 8.515, 18.268], [0.568, 1.554, 22.393], [7.258, 1.557, 23.924], [0.284, 1.554, 20.243], [5.54, 10.2, 18.131], [9.506, 10.288, 19.82], [6.952, 5.285, 18.784], [2.003, 8.556, 23.925], [3.121, 4.123, 14.972], [6.927, 6.808, 22.115], [1.68, 10.306, 22.108], [0.077, 7.009, 16.044], [8.064, 10.269, 18.308], [5.574, 6.833, 18.213], [9.696, 5.06, 23.87], [1.402, 4.968, 18.35], [9.698, 8.556, 23.865], [8.404, 6.806, 23.498], [4.398, 3.313, 21.919], [9.65, 6.809, 21.909], [7.256, 5.058, 23.927], [3.148, 3.304, 23.503], [8.404, 10.306, 23.495], [5.815, 1.557, 22.403], [9.654, 10.309, 21.909], [3.15, 10.304, 23.5], [0.254, 8.591, 20.317], [6.819, 1.52, 18.271], [7.726, 3.539, 18.219], [4.228, 6.889, 19.736], [3.15, 6.804, 23.503], [5.816, 8.558, 22.402], [4.349, 10.21, 19.75], [9.011, 6.058, 15.537], [10.489, 10.43, 18.01], [1.386, 1.492, 18.043], [10.068, 8.834, 15.496], [7.497, 8.781, 16.343], [0.641, 1.048, 13.984], [3.175, 8.48, 14.218], [7.71, 1.433, 16.428], [5.478, 7.817, 11.556], [5.249, 2.622, 17.619], [9.114, 3.565, 15.937], [2.446, 0.969, 16.462], [7.351, 4.806, 13.887], [7.482, 7.224, 14.154], [0.776, 4.747, 16.258], [4.061, 2.173, 15.556], [3.263, 8.705, 16.812], [3.985, 0.949, 13.321], [3.278, 8.54, 19.047], [2.855, 0.966, 19.326], [4.024, 3.197, 19.576]]}, "structure_after_r2SCAN": {"cell_angstrom": [10.5, 10.5, 29.0], "elements": "O Si O O Si Si O O O O O Si O Si O Si O O Si O O O O Si Si O Si O Si O Si O O O Si Si O O Si O O O Si O Si O Si Si Si O O O Si Si O O O Si O O O O O O O Si O O O O O O O O O Hf Hf O O O O O O O O Hf O O O O O O O Hf O O O O O O Hf Hf O O O O Hf O Hf Hf O O O Hf Hf O O O O Hf O O O Hf O Hf O O O Hf Hf Hf O Hf O Hf O Hf Hf Hf Hf O O Hf O O Hg Hg O Hg O La O O La O La Hg O O O La", "tags": "100000110010011000101101101111001010101110010001001100001110001000001010212211122222122112221212211112211111122111121221112122222222221111221111111111111111111111", "positions_angstrom": [[8.581, 9.39, 9.535], [5.124, 1.172, 6.094], [5.323, 3.706, 8.432], [8.865, 1.651, 5.797], [7.66, 2.62, 6.316], [10.136, 1.412, 6.767], [9.627, 4.234, 9.853], [1.844, 0.496, 12.115], [8.237, 4.099, 6.064], [4.528, 6.225, 8.438], [10.109, 9.789, 11.701], [8.641, 9.618, 7.924], [7.549, 8.554, 5.073], [2.926, 5.185, 15.137], [1.183, 4.811, 11.362], [0.167, 6.698, 8.458], [8.772, 8.165, 7.222], [3.753, 8.69, 8.899], [2.924, 10.017, 9.275], [9.89, 0.076, 7.646], [1.149, 2.591, 9.956], [2.24, 6.277, 14.131], [0.75, 8.021, 7.662], [8.609, 9.451, 11.174], [1.168, 9.545, 11.554], [2.434, 0.303, 7.958], [7.725, 1.706, 10.948], [7.656, 3.006, 11.889], [2.128, 3.66, 10.702], [3.215, 4.346, 9.75], [5.025, 7.752, 8.483], [9.002, 6.321, 5.254], [3.004, 2.768, 11.73], [10.246, 2.674, 7.796], [8.579, 3.899, 12.888], [6.013, 2.256, 8.629], [9.82, 3.014, 13.394], [3.163, 4.462, 7.035], [10.132, 2.776, 9.406], [1.708, 8.387, 12.494], [6.322, 1.774, 10.114], [3.552, 1.296, 5.714], [1.809, 5.321, 6.733], [3.699, 0.477, 10.378], [9.44, 5.14, 6.282], [1.423, 5.681, 8.286], [2.34, 0.419, 6.348], [10.207, 5.332, 10.891], [8.935, 7.883, 5.614], [7.305, 10.165, 7.2], [1.586, 9.49, 10.012], [9.131, 5.311, 12.118], [4.047, 4.688, 8.427], [1.264, 8.144, 6.113], [5.156, 1.198, 7.732], [0.493, 4.634, 6.012], [6.198, 7.94, 9.557], [3.382, 1.192, 11.826], [9.087, 1.726, 10.048], [9.471, 5.82, 7.76], [0.996, 1.225, 5.942], [10.416, 8.448, 5.209], [7.724, 0.254, 11.653], [2.024, 6.709, 5.866], [6.22, 2.295, 5.604], [6.49, 9.203, 6.151], [7.465, 2.416, 7.92], [5.609, 8.139, 7.007], [10.329, 6.752, 10.061], [2.268, 9.375, 5.826], [3.07, 2.894, 17.319], [5.518, 10.246, 5.417], [5.109, 4.736, 23.436], [6.167, 4.8, 19.807], [7.594, 9.985, 21.669], [9.068, 2.986, 23.056], [10.197, 6.595, 19.348], [6.23, 8.219, 19.819], [0.991, 4.741, 19.728], [2.344, 2.982, 21.67], [5.111, 8.234, 23.433], [7.591, 2.986, 21.673], [10.316, 2.994, 21.468], [5.112, 1.235, 23.433], [8.138, 8.174, 12.014], [6.479, 4.736, 21.963], [5.069, 9.987, 21.476], [3.208, 6.166, 16.488], [11.033, 1.262, 15.801], [2.344, 6.482, 21.672], [2.669, 1.23, 23.483], [10.364, 1.238, 23.422], [8.711, 6.431, 17.793], [1.23, 4.733, 21.955], [11.096, 3.018, 17.783], [7.923, 8.237, 23.484], [2.668, 4.73, 23.485], [6.194, 1.109, 19.756], [3.59, 5.077, 19.008], [8.9, 1.292, 19.459], [9.638, 10.009, 16.172], [1.233, 8.231, 21.953], [5.065, 6.488, 21.478], [8.942, 4.831, 19.77], [8.89, 8.187, 19.526], [0.808, 6.394, 17.609], [9.943, 3.005, 19.424], [5.553, 7.612, 13.522], [7.523, 8.185, 17.948], [1.234, 1.232, 21.952], [7.924, 1.234, 23.483], [0.964, 1.265, 19.728], [6.164, 9.907, 17.704], [10.123, 9.914, 19.43], [7.547, 4.945, 18.377], [2.669, 8.234, 23.484], [4.007, 4.102, 14.71], [7.593, 6.485, 21.674], [2.346, 9.983, 21.667], [0.802, 6.793, 15.571], [8.668, 9.937, 17.942], [6.172, 6.498, 17.778], [10.362, 4.738, 23.429], [1.997, 4.693, 17.858], [10.364, 8.234, 23.424], [9.07, 6.484, 23.057], [5.064, 2.991, 21.478], [10.316, 6.486, 21.468], [7.922, 4.735, 23.486], [3.814, 2.981, 23.062], [9.07, 9.984, 23.054], [6.481, 1.235, 21.962], [10.32, 9.986, 21.468], [3.816, 9.982, 23.06], [0.884, 8.246, 19.864], [7.454, 1.2, 17.915], [8.388, 3.225, 17.817], [4.864, 6.574, 19.317], [3.816, 6.481, 23.062], [6.482, 8.236, 21.961], [4.969, 9.906, 19.322], [9.722, 5.916, 15.059], [11.129, 10.042, 17.674], [1.879, 1.214, 17.704], [10.919, 8.693, 15.252], [8.18, 8.48, 15.962], [1.266, 0.877, 14.03], [3.586, 8.041, 13.352], [8.381, 1.119, 16.051], [5.814, 7.778, 11.494], [5.918, 2.395, 17.255], [9.706, 3.379, 15.642], [3.066, 0.229, 16.148], [7.705, 4.448, 14.126], [7.899, 6.893, 14.045], [1.515, 4.508, 15.75], [4.609, 2.021, 15.358], [3.24, 8.677, 16.612], [4.246, 0.946, 13.126], [3.869, 8.219, 18.716], [3.494, 0.674, 18.863], [4.595, 2.86, 19.167]]}, "run_times": ["melt and quench of 2 cells with the learned potential PET-MAD, 64 runs (162 atoms): 2,483 to 5,645 s each on 4 vCPUs (AMD EPYC, Intel Xeon).", "r²SCAN relaxation, 117 runs (162 atoms): 129 to 1,489 s each on 16 vCPUs (AMD EPYC, Intel Xeon).", "HSE06 single point, 3 runs (162 atoms): 426 to 849 s each on 16 vCPUs (AMD EPYC, Intel Xeon)."]}